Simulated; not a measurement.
{"formula": "PrAuSb2", "space_group": "P4/nmm", "property": "surface energy and work function", "of": {"face": "(0 0 1)", "termination": "half a plane of Sb, with Pr at 2.56 Å beneath it as cut"}, "method": {"name": "r²SCAN+rVV10 on a slab", "program": "our DFT code", "known_error": "In our r²SCAN tests, work functions were 0.2 eV too low on average and up to 0.7 (37 faces of 16 crystals), and five elements' mean surface energies within 21% of measurement; compounds' are untested."}, "notes": ["The surface stress is rough: in our test on one face of a metal, it went from 0.8 to 1.9 N/m with the mesh and the thickness.", "The cut leaves half of one plane on each side, and a face that ends in a whole plane can have very different values.", "The cut breaks 20.6 Pr–Sb (3.37 Å) and 10.3 Sb–Sb (3.11 Å) bonds per nm², for the two new faces together.", "The slab is bare and stoichiometric. A learned potential (PET-OMat) chose its cut and starting positions, from which r²SCAN+rVV10 relaxed it. A reconstruction may have been missed, and no other thickness was tried.", "The values leave out spin–orbit coupling.", "The remaining notes are on the crystal's structure and ground state.", "Pr is calculated as trivalent, with its 4f electrons held in the core, so their moment and levels are left out. Its PAW file is pslibrary's, regenerated with an added f projector that was set by agreement with VASP.", "The ground state's values with spin–orbit coupling are our DFT code's without it, plus the changes that VASP finds in r²SCAN, since our DFT code can't add it with our PAW files that hold 4f electrons in the core."], "structure": {"origin_choice": 2, "cell": {"a": 4.403, "c": 10.494}, "sites": [["Pr", "2c", 0.25, 0.25, 0.2564], ["Au", "2a", 0.75, 0.25, 0], ["Sb", "2b", 0.75, 0.25, 0.5], ["Sb", "2c", 0.25, 0.25, 0.8286]], "relaxed_in": "r²SCAN+rVV10", "starting_structure": "a calculated one from the Materials Project", "slab": {"atoms": 32, "thickness_A": 21.0, "surface_cell": {"a": 4.4, "b": 8.81, "gamma": 90.0}}}, "values": {"surface_energy_J_per_m2": 0.97, "work_function_eV": 4.8, "tensile_surface_stress_averaged_over_directions_N_per_m": -0.3, "outer_atoms_move_out_from_slab_middle_A": {"Sb": {"least": -0.24, "greatest": 0.1}}}, "ground_state": {"method": "r²SCAN+rVV10", "program": "our DFT code", "energy_above_hull_meV_per_atom": 31, "magnetic_order_without_4f_moments": "none"}, "notes_on_the_results": {"notes": ["Another cut of this face gives 1.09 J/m², as the mean of its two sides."]}, "run_times": {"this_property": ["The learned potential PET-OMat, first guess at the structure, which DFT may not use (8 atoms): 9 s on 4 vCPUs (AMD EPYC).", "The learned potential PET-OMat, screening and relaxations of candidate slabs, 3 runs (at most 112 atoms): from 22 s (1 face) to 3.6 min (12 faces) on 16 vCPUs (AMD EPYC), summing to 4.7 min.", "Our DFT code, r²SCAN+rVV10 relaxation in a fixed cell, 4 runs (cell with vacuum): from 23 s (16 atoms, 81 k-points, 5 steps) to 98 s (32 atoms, 18 k-points, 10 steps) on 16 vCPUs (AMD EPYC), summing to 4.1 min.", "Our DFT code, r²SCAN+rVV10 single point, 8 runs: from 9 s (8 atoms, 1,183 k-points) to 67 s (32 atoms, 91 k-points, cell with vacuum) on 16 vCPUs (AMD EPYC), summing to 4.4 min.", "Together these used 3.5 vCPU-hours.", "These runs were for 4 cuts of its faces together."]}}